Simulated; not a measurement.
{"formula": "MgPtCuZn", "space_group": "I-4m2", "property": "electric field gradients and quadrupole couplings", "method": {"name": "r²SCAN", "program": "dft", "known_error": "These runs use's own PAW data, which differ from the ground state's."}, "notes": ["The gradients are for atoms at rest. Vzz is the tensor's principal value of largest size. A coupling is the size of eQVzz/h, for the isotope's tabulated quadrupole moment Q (Stone, IAEA, INDC(NDS)-0833, 2021).", "Spin–orbit coupling is left out, which can move the gradients at and beside Pt. In our tests it moved some heavy elements' by next to nothing, and Bi's in Bi₂Se₃ by over half.", "We haven't compared a gradient at Pt with measurement, so the known error doesn't cover it."], "caution": "Some of these results are doubtful; see the notes after them.", "values": {"sites": {"Mg": {"Vzz_1e21_V_per_m2": -0.59, "asymmetry": 0.0, "isotope": "25Mg", "quadrupole_coupling_size_MHz": 2.85, "highest_NQR_line_MHz": 0.856}, "Pt": {"Vzz_1e21_V_per_m2": 2.63, "asymmetry": 0.0, "Vzz_axis": "along c"}, "Cu": {"Vzz_1e21_V_per_m2": 3.87, "asymmetry": 0.0, "isotope": "63Cu", "quadrupole_coupling_size_MHz": 20.6, "highest_NQR_line_MHz": 10.3}, "Zn": {"Vzz_1e21_V_per_m2": -2.05, "asymmetry": 0.0, "isotope": "67Zn", "quadrupole_coupling_size_MHz": 6.05, "highest_NQR_line_MHz": 1.81}}}, "structure": {"cell": {"a": 3.928, "c": 7.365}, "sites": [["Mg", "2a", 0, 0, 0], ["Pt", "2c", 0, 0.5, 0.25], ["Cu", "2d", 0, 0.5, 0.75], ["Zn", "2b", 0, 0, 0.5]], "relaxed_in": "r²SCAN", "starting_structure": "a calculated one from the Alexandria database"}, "ground_state": {"method": "r²SCAN", "program": "dft", "energy_above_hull_meV_per_atom": 55, "magnetic_order": "none"}, "notes_on_the_results": {"notes": ["By Löwdin's projections in the DFT code, Pt's d orbitals hold 9.41 electrons, and dxy + dx²−y² − (dxz + dyz)/2 − dz² is −0.01, with z along the axis of Vzz. These counts move charge from anions to cations, so they compare only between sites with like neighbours, and to about 0.03 electron. A positive imbalance makes Vzz more positive, but uneven p orbitals, which aren't counted, often outweigh it.", "The gradient at Pt is what is left of large parts that cancel.", "At Mg, Cu and Zn, a coarser mesh of k-points may change the gradient by up to a quarter, or by 0.04 × 10²¹ V/m² where it is small."]}, "run_times": {"this_property": ["r²SCAN single point with electric field gradients (4 atoms, 18,000 k-points): 1.8 min on 4 vCPUs (Intel Xeon).", "r²SCAN single point with electric field gradients on a coarser k-mesh as a check (4 atoms, 6,615 k-points): 27 s on 4 vCPUs (Intel Xeon).", "r²SCAN single point (4 atoms, 3,888 k-points): 23 s on 4 vCPUs (AMD EPYC).", "Together these used 10 vCPU-minutes."]}}